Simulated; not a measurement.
{"formula": "MgMoO4·H2O", "space_group": "P-1", "property": "point defect", "of": {"defect": "Li on Mg's site"}, "method": {"name": "HSE06 supercell at one k-point, with the atoms held where r²SCAN left them after a search in PBEsol, and corrected for its size", "program": "VASP 6.6.1, with our DFT code for the band gap and the permittivities, and pydefect 0.10.1 for the correction", "known_error": "Only two deep acceptors' levels were checked, which were 0.06 and 0.13 eV deeper than measured; it binds localised holes less deeply than our study in r²SCAN, by up to 2 eV in the widest gaps."}, "notes": ["Charges from +1 to −1 were calculated, in a supercell of 90 atoms whose images lie 9.8 Å apart. There, at one mean-value k-point, away from Γ, VASP relaxed ten defect structures with PBEsol, and then, with r²SCAN, the best at each charge that the defect held. A relaxation stops, often at its first step in the second functional, once it is predicted to gain under 4 meV more in the first or 8 meV in the second, and that gain is counted. One that runs out of steps may have up to 50 meV left. The size correction (after Kumagai and Oba) uses a static permittivity of 5.4 to 7.4 by axis.", "This Li has no valence electron left to give once the defect's charge is −1, so at +1 the further holes are on the host's atoms. Only the nearest neighbours are listed, so longer bonds may be left out.", "In such a compound of Mo, HSE06's gap may be too wide as well as too narrow, and the levels' depths err with it.", "The remaining notes are on the crystal's structure and ground state.", "In a wide-gap oxide of Ti, V, Nb, Ta, Mo or W, the gap in r²SCAN is typically 0 to 15% below the measured edge of absorption, by our tests."], "caution": "Some of these results are doubtful; see the notes after them.", "values": {"host_band_gap_eV": 5.69, "stable_charges": [1, -1], "transition_levels": [{"charges": "+1/-1", "above_valence_band_eV": 1.74, "below_conduction_band_eV": 3.95}]}, "structure": {"cell": {"a": 5.656, "b": 5.832, "c": 6.889, "alpha": 100.8, "beta": 95.12, "gamma": 106.34}, "sites": [["Mg", "2i", 0.1405, 0.2092, 0.1937], ["Mo", "2i", 0.2449, 0.3787, 0.7489], ["O", "2i", 0.1202, 0.1386, 0.8758], ["O", "2i", 0.1428, 0.2687, 0.4944], ["O", "2i", 0.1425, 0.6342, 0.8303], ["O", "2i", 0.4085, 0.0295, 0.2173], ["O", "2i", 0.4243, 0.5292, 0.2066], ["H", "2i", 0.3691, 0.8525, 0.1895], ["H", "2i", 0.424, 0.9057, 0.8126]], "relaxed_in": "r²SCAN", "starting_structure": "a measured one from the Crystallography Open Database"}, "ground_state": {"method": "r²SCAN", "program": "our DFT code", "energy_above_hull_meV_per_atom": 0, "magnetic_order": "none"}, "notes_on_the_results": {"notes": ["VASP then ran HSE06 on three of the defect's structures and on the perfect cell, with the atoms held. Those are the states that were stable in r²SCAN or might become so, and the hybrid hasn't tested any other charge. The valence-band top is the perfect cell's highest level, moved by r²SCAN's step from its k-point to the true top, and the gap of 5.7 eV is HSE06's by our DFT code.", "As the Fermi level rises through the gap, the defect's charge goes from +1 to −1. (+1/−1) lies 1.74 eV above the valence-band top and 3.95 eV below the conduction-band bottom. It takes more than one electron at once (negative U), and there the charge 0 lies 0.75 eV higher.", "Counting from the valence-band top, the study from r²SCAN's energies, in the same gap, has (+1/0) unsettled at 1.32 eV; (0/−1) at 1.97 eV. That study's energy at a charge of 0 isn't plain r²SCAN's, whose self-interaction tends to spread a carrier. The trapped hole's energy is taken from its orbital, as calculated in the same structure without that carrier.", "At a charge of −1, it has 6 O at 2.04 to 2.22 Å, where Mg had 6 O at 2.03 to 2.14 Å, and one H atom has moved 0.8 Å off its site. At a charge of +1, it has 5 O at 1.90 to 2.17 Å, where Mg had 6 O at 2.03 to 2.14 Å (of which 1 O is now 2.91 Å away), and lies 0.4 Å off the site, and one H atom has moved 2.7 Å off its site, and two O have formed a bond of 1.48 Å.", "At a charge of +1, HSE06 leaves a force of 1.0 eV/Å, net of any in the perfect cell, on an atom, so that state might gain up to some tenths of an eV by relaxing. With self-interaction taken out, the study in r²SCAN traps a hole 1.97 eV from the valence-band top, at a charge of 0. Methods can differ by half an eV or more on such a carrier, even on one structure."]}, "run_times": {"this_property": ["Our DFT code, r²SCAN single point (18 atoms, 48 k-points): 9 s on 4 vCPUs (AMD EPYC).", "Our DFT code, HSE06 single point with band energies (18 atoms, 30 k-points, bands at 4 k-points): 66 s on 16 vCPUs (AMD EPYC).", "Our DFT code, r²SCAN single point with band energies (18 atoms, 100 k-points, bands at 4 k-points): 9 s on 16 vCPUs (AMD EPYC).", "Our DFT code, r²SCAN DFPT Γ-point phonons, permittivity and Born charges with their ground state (18 atoms, 48 k-points, further k-points of its own for the field's response): 34 s on 16 vCPUs (AMD EPYC).", "pydefect, finite-size charge corrections, 18 runs: 2 to 5 s each on 4 vCPUs (AMD EPYC), summing to 52 s.", "Its runs, timed or not, include those on the perfect crystal, and the semilocal search for the defect's structures."]}}